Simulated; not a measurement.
{"formula": "Sr2Sb2O5", "space_group": "Pnma", "property": "refractive index and optical absorption", "method": {"name": "r²SCAN by independent particles, moved to HSE06's gap, without excitons, local fields, phonons or spin–orbit coupling", "program": "dft", "known_error": "In our tests on 54 crystals with direct gaps over 1.2 eV, it missed the refractive index measured below the gap by 3% on average, while Abbe numbers were about a quarter too high, and absorption near the edge was often only half the measured."}, "notes": ["Local fields, which are strong in a molecule or a molecular ion, would lower the index most along its bonds, and can halve the birefringence. If p, d or f levels of Sb form a band edge, spin–orbit coupling mixes them, which can brighten a weak or forbidden transition, though not one that parity forbids, and can shrink the spread between polarisations.", "The onsets share the error of HSE06's gap. In our tests on 31 oxides and halides of Zn, Cd, Ga, In, Ge, Sn or Sb, HSE06's gap was nearly always narrower than the measured one, by 0.55 eV on average.", "Coordinates of k are in the reciprocal axes of the conventional cell.", "The remaining notes are on the crystal's structure and ground state.", "The gap in r²SCAN is typically 20 to 30% too narrow, by our tests."], "values": {"refractive_index_at_long_wavelengths": 2.0, "electronic_permittivity": 4.0, "refractive_index_at_589_nm": 2.09, "refractive_index_at_589_nm_by_polarisation": {"along a": 1.99, "along b": 2.1, "along c": 2.18}, "birefringence_at_long_wavelengths": 0.114, "birefringence_at_589_nm": 0.188, "abbe_number": 14, "onset_of_direct_absorption_at_1_per_μm_eV": 3.5, "onset_above_band_gap_eV": 0.41, "onset_of_direct_absorption_at_10_per_μm_eV": 3.55, "direct_absorption_at_589_nm_per_μm": 0, "efficiency_of_an_ideal_solar_cell_0.5_μm_thick_by_direct_absorption_percent": 1.2}, "structure": {"cell": {"a": 14.174, "b": 6.091, "c": 7.637}, "sites": [["Sr", "4c", 0.0616, 0.25, 0.1245], ["Sr", "4c", 0.0702, 0.25, 0.6261], ["Sb", "4c", 0.3154, 0.25, 0.3777], ["Sb", "4c", 0.3207, 0.25, 0.8765], ["O", "4c", 0.2724, 0.25, 0.6286], ["O", "8d", 0.0864, 0.5181, 0.3693], ["O", "8d", 0.0915, 0.5183, 0.8806]], "relaxed_in": "r²SCAN", "starting_structure": "a guess, made by putting other elements into another crystal's structure, and relaxing or resizing it with learned potentials"}, "ground_state": {"method": "r²SCAN", "program": "dft", "energy_above_hull_meV_per_atom": 0, "magnetic_order": "none"}, "notes_on_the_results": {"notes": ["Every transition is moved up by 0.54 eV, which makes the least direct gap 3.22 eV, as in HSE06. The band gap in HSE06 is 3.09 eV, and without phonons nothing is absorbed between the two.", "The transition across r²SCAN's least direct gap, at a point near k = (0, 0.21, 0), is forbidden or nearly so: its Kane energy 2|p|²/m is under 0.01 eV. The first transition at that point whose mean Kane energy is 1 eV or more lies 0.37 eV higher.", "Some polarisation reaches 1 per μm at 3.49 eV, and at 4.23 eV all of them do, a spread of 0.75 eV. By axis, it is first reached at 4.23 eV along a, 3.70 eV along b and 3.49 eV along c.", "Up to 10 eV, the mean ε₂, smoothed by 0.1 eV, has peaks of 3.8 at 3.7 eV and 3.9 at 8.0 eV.", "Sunlight (AM1.5G) offers 1.4 mA/cm² above the band gap of 3.09 eV, of which a film 500 nm thick on a mirror, with no reflection at its front, absorbs 0.5 by direct transitions. With only the radiative loss of a perfect absorber with that gap, a film's efficiency would be 1.2%."]}, "run_times": {"this_property": ["HSE06 single point with band energies (36 atoms, 18 k-points, bands at 4 k-points): 33 s on 32 vCPUs (AMD EPYC).", "r²SCAN single point with independent-particle optics (36 atoms, 24 k-points, 330 bands, k·p interpolation between the k-points): 5.7 min on 4 vCPUs (AMD EPYC).", "r²SCAN single point with independent-particle optics (36 atoms, 24 k-points, 1 k-point for the optics, 103 empty bands): 95 s on 4 vCPUs (AMD EPYC).", "Together these used 47 vCPU-minutes."]}}